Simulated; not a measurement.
{"formula": "Zr2Al", "space_group": "P6_3/mmc", "property": "plasma frequency and Fermi velocity", "method": {"name": "r²SCAN", "program": "The DFT code and BoltzTraP2 26.3.1", "known_error": "In our tests on 28 metals, its plasma frequencies missed the measured ones by 13% in the median and were mostly too high, most of all in the magnets Fe and FeSn, at 1.7 and 2.6 times the measured."}, "notes": ["BoltzTraP2 interpolated the bands from 360 irreducible k-points. The sums over the Fermi surface are at 300 K, without spin–orbit coupling. The plasma frequency is Drude's, unscreened. All electrons are taken to have one mean free path λ, which isn't calculated. Correlations that make electrons heavier are left out."], "caution": "The crystal's structure or ground state is in some doubt; see the notes after the results.", "values": {"plasma_frequency_eV": 3.91, "rms_fermi_velocity_1e5_m_per_s": 3.83, "resistivity_times_mean_free_path_1e-16_ohm_m2": 12.7, "lowest_plasma_frequency_eV": 3.47, "highest_plasma_frequency_eV": 4.68, "resistivity_times_mean_free_path_along_best_axis_1e-16_ohm_m2": 9.44, "resistivity_times_mean_free_path_along_worst_axis_1e-16_ohm_m2": 15.4}, "structure": {"cell": {"a": 4.899, "c": 5.937}, "sites": [["Zr", "2a", 0, 0, 0], ["Zr", "2c", "1/3", "2/3", 0.25], ["Al", "2d", "1/3", "2/3", 0.75]], "relaxed_in": "r²SCAN", "starting_structure": "a calculated one from the Materials Project"}, "ground_state": {"method": "r²SCAN", "program": "dft", "energy_above_hull_meV_per_atom": 11, "magnetic_order": "none"}, "notes_on_the_results": {"notes": ["The plasma frequency is 3.47 eV in the ab plane and 4.68 along c, with a root mean square of 3.91.", "The resistivity times λ is 15.4 × 10⁻¹⁶ Ω m² in the ab plane and 9.44 along c, with a harmonic mean of 12.7.", "The remaining notes are on the crystal's structure and ground state.", "Learned potentials relaxed some other structures of this formula and put them higher, and DFT didn't calculate them, so one may still be lower."]}, "run_times": {"this_property": ["r²SCAN single point with band energies, 2 runs (6 atoms, 448 k-points): 6 s (bands at 144 k-points) and 9 s (bands at 70 k-points) on 4 vCPUs (AMD EPYC).", "r²SCAN single point with band energies, 3 runs (6 atoms, 448 k-points): from 3 s (bands at 360 k-points) to 4 s (bands at 320 k-points) on 16 vCPUs (AMD EPYC), summing to 11 s.", "BoltzTraP2, band interpolation and Boltzmann transport, 3 runs (6 atoms): from 3 s (4 bands, 70 irreducible k-points) to 5 s (5 bands, 360 irreducible k-points) on 4 vCPUs (AMD EPYC), summing to 11 s.", "Together these used 4.7 vCPU-minutes."]}}